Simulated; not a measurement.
{"formula": "GdBrCl2", "space_group": "C2/m", "property": "refractive index and optical absorption", "method": {"name": "r²SCAN+rVV10 by independent particles, moved to HSE06's gap, without excitons, local fields, phonons or spin–orbit coupling", "program": "dft", "known_error": "We have no test on magnets, and in our tests on 54 other crystals with direct gaps over 1.2 eV, it missed the refractive index measured below the gap by 3% on average."}, "notes": ["In a magnet one shift for all transitions is crude, and those within an ion's own shell, which colour many such crystals, are missing. Local fields would lower the index and the absorption most for light polarised perpendicular to its layers. In our tests on four layered semiconductors, that index less the one within the layers was 0.2 to 0.6 too high, so a large birefringence may be half the real one, and a small one many times too small or of the wrong sign. r²SCAN+rVV10 misplaces the f levels of Gd, so the transitions from or to them are unreliable.", "The onsets rest on HSE06's gap, which is too narrow in such halides, and leave out excitons, which lower a real edge and so take back part of that error. In our tests on five, that gap lay from 1.5 eV under the measured edge of absorption to 0.3 above it.", "The remaining notes are on the crystal's structure and ground state.", "The gap of a halide in r²SCAN+rVV10 is typically 25 to 35% too narrow, by our tests.", "r²SCAN+rVV10 can choose the wrong magnetic order, or give one to a crystal that really has none."], "caution": "The crystal's structure or ground state is in some doubt; see the notes after the results.", "structure": {"cell": {"a": 6.923, "b": 12.408, "c": 6.402, "beta": 109.93}, "sites": [["Gd", "4g", 0, 0.1672, 0], ["Br", "4i", 0.2332, 0, 0.2689], ["Cl", "8j", 0.244, 0.1829, 0.7554]], "relaxed_in": "r²SCAN+rVV10", "starting_structure": "a calculated one from the Open Quantum Materials Database"}, "values": {"refractive_index_at_long_wavelengths": 1.74, "electronic_permittivity": 3.03, "refractive_index_at_589_nm": 1.77, "refractive_index_at_589_nm_by_polarisation": {"at 11° from c": 1.74, "at 31° from a": 1.77, "along b": 1.79}, "birefringence_at_long_wavelengths": 0.046, "birefringence_at_589_nm": 0.051, "abbe_number": 41, "onset_of_direct_absorption_at_1_per_μm_eV": 5.66, "onset_above_band_gap_eV": 0.37, "onset_of_direct_absorption_at_10_per_μm_eV": 5.76, "direct_absorption_at_589_nm_per_μm": 0, "efficiency_of_an_ideal_solar_cell_0.5_μm_thick_by_direct_absorption_percent": 0.0}, "ground_state": {"method": "r²SCAN+rVV10", "program": "dft", "energy_above_hull_meV_per_atom": 52, "magnetic_order": "antiferromagnetic"}, "notes_on_the_results": {"notes": ["Every transition is moved up by 1.73 eV, which makes the least direct gap 5.54 eV, as in HSE06. The band gap in HSE06 is 5.29 eV, and without phonons nothing is absorbed between the two.", "The transition across r²SCAN+rVV10's least direct gap, at Γ, is weak: its Kane energy 2|p|²/m is 0.04 eV, as a mean over polarisations. That is summed over the 4 transitions within about 0.03 eV of the lowest. The first transition at that point whose mean Kane energy is 1 eV or more lies 1.71 eV higher.", "The polarisations' onsets lie close together: their spread, from where one reaches 1 per μm to where all do, is 0.07 eV.", "Up to 13 eV, the mean ε₂, smoothed by 0.1 eV, has peaks of 0.73 at 5.8 eV, 3.5 at 7.4 eV and 4.8 at 10.1 eV.", "The remaining notes are on the crystal's structure and ground state.", "Another structure of this formula, one built by analogy with a form of PrBrCl₂, in space group Pm, lies 41 meV per atom below the crystal."]}, "run_times": {"this_property": ["HSE06 single point with band energies (8 atoms, 3×3×3 k-mesh, bands at 6 k-points, spin-polarised): 34 s on 16 vCPUs (Intel Xeon).", "r²SCAN+rVV10 single point with independent-particle optics (8 atoms, 135 k-points, 109 bands, k·p interpolation between the k-points, spin-polarised): 28 s on 16 vCPUs (AMD EPYC).", "r²SCAN+rVV10 single point with independent-particle optics (8 atoms, 135 k-points, 1 k-point for the optics, 46 empty bands, spin-polarised): 30 s on 16 vCPUs (AMD EPYC).", "Together these used 25 vCPU-minutes."]}}